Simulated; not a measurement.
{"material": "amorphous SiO₂/largely crystalline HfO₂ with an oxide layer of 75% Mg and 25% V", "family": "dipole layers between amorphous silica and largely crystalline hafnia", "design": {"dopant": "V", "codopant": "Mg", "share": 75}, "added_cations_1e14_per_cm2": {"Mg": 5.44, "V": 1.81}, "method": "Learned potentials made this structure. NEP89 quenched the two films, and PET-MAD relaxed them, and then, with every mass set to 25 u, melted the middle of the stack at 5000 K, held it at 3200 K for 4.5 ps, cooled it to 1400 K in 9 ps and then to 100 K, and relaxed it. r²SCAN at 500 eV (PAW, Γ point, dipole correction) then relaxed it for up to 12 steps, towards 0.12 eV/Å. Atoms tagged 0 stayed where the potentials put them, and those tagged 2 moved as one body. The undoped stacks' and crystalline oxides' values were calculated beforehand in the DFT code, with the same PAW files. A threshold shift is the vacuum step of a blank, which is the same stack with a layer of HfO₂, less this stack's.", "check_against_measurements": "This method missed its check: for six elements, differences between mean shifts were 0.32 V off, where 0.25 was allowed and predicting no change gives 0.44. That supports a large change's direction, and not its size. The other quantities are unchecked. No measured shift was compared for V.", "limits": "There is no silicon channel, gate metal or fixed charge, and the layer was put at the interface by hand. The potentials have no explicit long-range electrostatics. PET-MAD's energies favour large dipoles more than r²SCAN's do, so it probably exaggerates differences between layers. The slab's free faces can set its gap. The melt's height is fixed by an assumed volume for each oxide, which the added thickness mostly repeats.", "note": "This is one small glass. Its step scatters from glass to glass by 0.6 to 1.2 V, depending on the layer, so only the mean of many is a prediction. A state's shares are as the DFT code divides it among the atoms, and another division would give other shares.", "zero_of_the_shifts": "The blank only adds HfO₂ to HfO₂, which should shift nothing, yet its vacuum step lies 0.26 ± 0.05 V from that of the stack with no layer, for an unknown cause. So the zero of these shifts is unsure by about that much, and those from the blank were mostly more negative than the measured ones.", "threshold_shift_of_all_cells_V": {"mean": -0.298, "standard_error": 0.081, "cells": 127, "mean_from_the_stack_with_no_layer": -0.029}, "r2SCAN": {"vacuum_step_hafnia_less_silica_eV": -1.944, "slab_gap_eV": 1.785, "highest_filled_state_shares": {"Si": 0.04, "O": 0.94, "Hf": 0.0, "Mg": 0.02, "V": 0.0}, "lowest_empty_state_shares": {"Si": 0.01, "O": 0.29, "Hf": 0.03, "Mg": 0.0, "V": 0.68}, "threshold_shift_V": 0.552, "largest_force_left_eV_per_angstrom": 0.075, "dopants": {"Mg": {"effective_coordination_number": 4.21, "oxygen_bond_angstrom": 2.038, "share_of_its_oxygens_on_Si": 0.3, "share_of_its_oxygens_on_Hf": 0.83}, "V": {"effective_coordination_number": 4.5, "oxygen_bond_angstrom": 1.783, "share_of_its_oxygens_on_Si": 0.2, "share_of_its_oxygens_on_Hf": 0.8}}, "Si_O_Si_bridges": 41, "oxygens_on_one_Si": 14, "O_O_bonds": 0}, "structure_from_the_learned_potentials": {"cell_angstrom": [10.5, 10.5, 29.0], "elements": "Si O O O O O O O O O Si Si O Si O O O O O Si O O Si Si Si O O Si O O O O O Si Si Si Si O O O Si O Si O O Si O Si O O O O O O O Si Si O O Si O Si Si O O Si O O O O O Si Hf Hf O Hf Hf O O O Hf O Hf O O O O O O O O O O O Hf Hf O O O O O O O O O O O Hf O O O Hf O Hf Hf O Hf O O Hf O Hf Hf O O Hf O O Hf O O Hf Hf O Hf O O O Hf O Hf O O Hf Mg O O O O O Mg Mg Mg O Mg V O O V Mg O O O", "tags": "0100100000001111101000011001101000111101010101101010101100100110000111101112121222122222222111221122211212211212121112121222111221112121111212211111111111111111111", "positions_angstrom": [[1.001, 0.464, 6.486], [0.802, 9.237, 10.065], [0.733, 9.462, 5.86], [10.414, 1.648, 6.145], [10.129, 7.97, 11.925], [9.079, 9.995, 8.824], [3.467, 5.588, 7.698], [7.79, 6.24, 5.498], [2.524, 7.428, 5.873], [0.857, 7.606, 7.811], [3.625, 1.691, 6.95], [9.263, 5.832, 6.081], [0.44, 1.272, 12.979], [5.875, 7.556, 13.275], [5.625, 8.503, 14.59], [7.903, 3.747, 12.85], [4.802, 8.104, 12.235], [1.061, 4.887, 8.048], [3.057, 5.077, 15.473], [0.24, 6.236, 8.441], [2.949, 3.075, 7.437], [9.174, 3.035, 8.178], [0.988, 7.881, 6.209], [8.61, 8.669, 12.108], [3.556, 2.988, 10.952], [4.939, 6.402, 5.55], [7.831, 2.153, 6.12], [0.614, 2.003, 11.567], [7.502, 7.572, 12.781], [4.55, 7.909, 7.63], [4.357, 9.693, 10.225], [6.599, 3.22, 8.178], [0.977, 0.293, 8.092], [2.572, 4.368, 8.311], [8.591, 3.519, 11.413], [0.043, 10.439, 9.339], [1.558, 5.063, 16.15], [7.792, 9.076, 10.732], [10.41, 6.859, 5.488], [2.568, 7.701, 10.962], [3.802, 6.824, 6.665], [7.912, 2.347, 10.459], [9.294, 2.764, 6.554], [8.238, 4.646, 10.189], [5.089, 1.95, 6.282], [4.17, 8.165, 10.752], [4.653, 1.867, 10.369], [7.906, 3.385, 9.155], [3.059, 4.066, 9.799], [3.947, 0.714, 8.183], [2.198, 1.363, 18.741], [9.305, 6.053, 7.705], [10.439, 1.135, 10.381], [6.349, 5.993, 7.66], [4.124, 3.771, 12.177], [2.348, 0.864, 15.386], [7.565, 9.588, 9.154], [6.233, 4.165, 5.723], [0.37, 6.508, 10.022], [6.339, 5.727, 6.053], [6.504, 0.295, 8.928], [4.901, 0.536, 9.468], [0.893, 7.84, 10.806], [2.498, 0.951, 6.038], [7.126, 8.416, 8.135], [6.422, 2.822, 6.591], [9.533, 4.225, 5.829], [8.867, 9.605, 17.941], [5.265, 7.256, 9.885], [2.171, 2.182, 11.264], [5.728, 6.012, 13.685], [5.906, 7.376, 8.365], [1.721, 3.286, 19.31], [9.0, 2.831, 19.325], [7.191, 1.766, 19.387], [8.824, 7.005, 23.083], [5.39, 7.987, 19.465], [1.82, 8.259, 21.499], [3.659, 0.307, 16.25], [1.823, 0.284, 21.693], [3.572, 9.671, 21.982], [5.322, 8.259, 21.501], [3.969, 5.768, 17.313], [0.076, 5.855, 23.506], [3.572, 3.048, 23.454], [8.823, 5.532, 21.697], [0.073, 8.295, 23.455], [5.321, 3.008, 21.497], [7.068, 3.047, 23.453], [7.072, 8.297, 23.458], [3.574, 0.608, 23.507], [0.102, 9.167, 19.774], [3.612, 3.915, 19.846], [8.551, 3.915, 17.244], [3.573, 4.42, 21.982], [0.073, 9.67, 21.985], [0.287, 2.869, 17.847], [3.707, 9.382, 19.879], [0.073, 3.047, 23.451], [7.072, 0.608, 23.512], [1.823, 3.01, 21.497], [1.823, 9.309, 17.782], [0.015, 4.223, 19.911], [3.573, 5.857, 23.509], [3.858, 7.557, 16.308], [8.822, 8.259, 21.501], [5.324, 0.284, 21.693], [0.178, 0.268, 18.268], [3.722, 6.877, 19.009], [5.322, 5.534, 21.694], [9.147, 1.943, 15.078], [7.072, 9.67, 21.987], [10.338, 8.911, 15.454], [1.824, 7.004, 23.081], [5.483, 3.061, 19.378], [5.921, 6.434, 17.194], [7.166, 0.374, 17.944], [8.822, 0.283, 21.698], [1.907, 10.099, 14.472], [5.323, 1.755, 23.081], [7.043, 6.961, 19.568], [8.822, 1.755, 23.082], [5.322, 7.005, 23.083], [7.071, 5.858, 23.507], [10.329, 1.422, 19.846], [10.241, 0.16, 14.405], [4.993, 1.379, 18.305], [0.073, 0.608, 23.508], [1.824, 1.757, 23.08], [8.718, 5.981, 15.021], [7.009, 9.508, 19.787], [3.491, 10.476, 18.221], [7.071, 4.421, 21.982], [5.474, 9.224, 17.696], [0.074, 4.42, 21.981], [3.056, 2.276, 15.05], [7.125, 4.239, 19.71], [0.98, 6.595, 16.129], [8.706, 8.237, 19.404], [1.825, 5.535, 21.69], [9.427, 7.288, 16.15], [3.569, 8.298, 23.452], [8.822, 3.009, 21.498], [4.845, 2.253, 16.175], [7.531, 5.567, 18.212], [0.871, 0.996, 16.191], [5.7, 3.309, 14.794], [2.079, 4.742, 17.723], [4.993, 3.884, 17.521], [7.435, 8.155, 16.285], [7.649, 5.553, 13.548], [1.892, 8.462, 15.86], [1.993, 8.18, 19.509], [0.41, 4.04, 15.618], [4.408, 4.492, 13.868], [5.744, 8.045, 16.287], [8.963, 1.438, 17.614], [10.2, 3.368, 11.589], [9.748, 2.954, 16.461], [7.378, 2.498, 14.379], [8.826, 9.867, 13.169], [9.175, 6.766, 18.098], [6.552, 1.156, 16.171]]}, "structure_after_r2SCAN": {"cell_angstrom": [10.5, 10.5, 29.0], "elements": "Si O O O O O O O O O Si Si O Si O O O O O Si O O Si Si Si O O Si O O O O O Si Si Si Si O O O Si O Si O O Si O Si O O O O O O O Si Si O O Si O Si Si O O Si O O O O O Si Hf Hf O Hf Hf O O O Hf O Hf O O O O O O O O O O O Hf Hf O O O O O O O O O O O Hf O O O Hf O Hf Hf O Hf O O Hf O Hf Hf O O Hf O O Hf O O Hf Hf O Hf O O O Hf O Hf O O Hf Mg O O O O O Mg Mg Mg O Mg V O O V Mg O O O", "tags": "0100100000001111101000011001101000111101010101101010101100100110000111101112121222122222222111221122211212211212121112121222111221112121111212211111111111111111111", "positions_angstrom": [[1.001, 0.464, 6.486], [0.815, 9.221, 10.042], [0.733, 9.462, 5.86], [10.414, 1.648, 6.145], [10.17, 7.983, 11.922], [9.079, 9.995, 8.824], [3.467, 5.588, 7.698], [7.79, 6.24, 5.498], [2.524, 7.428, 5.873], [0.857, 7.606, 7.811], [3.625, 1.691, 6.95], [9.263, 5.832, 6.081], [0.583, 1.159, 12.893], [5.966, 7.523, 13.24], [5.787, 8.525, 14.533], [7.98, 3.645, 12.828], [4.834, 8.031, 12.245], [1.061, 4.887, 8.048], [3.29, 4.889, 15.393], [0.24, 6.236, 8.441], [2.949, 3.075, 7.437], [9.174, 3.035, 8.178], [0.988, 7.881, 6.209], [8.644, 8.661, 12.082], [3.604, 2.999, 10.913], [4.939, 6.402, 5.55], [7.831, 2.153, 6.12], [0.689, 1.966, 11.516], [7.57, 7.524, 12.732], [4.55, 7.909, 7.63], [4.386, 9.699, 10.257], [6.599, 3.22, 8.178], [0.977, 0.293, 8.092], [2.572, 4.368, 8.311], [8.656, 3.459, 11.383], [0.047, 10.419, 9.324], [1.789, 4.87, 16.055], [7.798, 9.074, 10.73], [10.41, 6.859, 5.488], [2.59, 7.71, 10.977], [3.802, 6.824, 6.665], [7.948, 2.311, 10.429], [9.294, 2.764, 6.554], [8.273, 4.622, 10.206], [5.089, 1.95, 6.282], [4.193, 8.163, 10.76], [4.698, 1.877, 10.345], [7.906, 3.385, 9.155], [3.077, 4.088, 9.794], [3.947, 0.714, 8.183], [2.466, 1.119, 18.582], [9.305, 6.053, 7.705], [10.465, 1.124, 10.351], [6.349, 5.993, 7.66], [4.182, 3.782, 12.134], [2.586, 0.651, 15.233], [7.565, 9.588, 9.154], [6.233, 4.165, 5.723], [0.384, 6.507, 10.022], [6.339, 5.727, 6.053], [6.504, 0.295, 8.928], [4.91, 0.534, 9.46], [0.922, 7.836, 10.797], [2.498, 0.951, 6.038], [7.126, 8.416, 8.135], [6.422, 2.822, 6.591], [9.533, 4.225, 5.829], [9.137, 9.356, 17.731], [5.281, 7.258, 9.888], [2.235, 2.167, 11.206], [5.842, 5.999, 13.755], [5.906, 7.376, 8.365], [1.986, 3.034, 19.164], [9.278, 2.59, 19.184], [7.462, 1.526, 19.225], [9.111, 6.738, 22.924], [5.693, 7.703, 19.278], [2.108, 7.992, 21.34], [3.894, 0.077, 16.085], [2.111, 0.018, 21.534], [3.86, 9.404, 21.824], [5.61, 7.992, 21.342], [4.215, 5.533, 17.246], [0.363, 5.588, 23.348], [3.86, 2.782, 23.295], [9.11, 5.266, 21.538], [0.36, 8.028, 23.296], [5.609, 2.742, 21.338], [7.356, 2.78, 23.294], [7.36, 8.031, 23.299], [3.862, 0.341, 23.348], [0.376, 8.941, 19.618], [3.889, 3.668, 19.69], [8.797, 3.723, 17.124], [3.86, 4.153, 21.823], [0.36, 9.403, 21.826], [0.551, 2.63, 17.707], [4.004, 9.137, 19.711], [0.361, 2.78, 23.293], [7.359, 0.341, 23.353], [2.111, 2.743, 21.338], [2.087, 9.075, 17.611], [0.288, 3.984, 19.76], [3.861, 5.591, 23.351], [4.137, 7.313, 16.179], [9.109, 7.993, 21.342], [5.612, 0.017, 21.534], [0.453, 0.05, 18.1], [3.921, 6.646, 18.909], [5.609, 5.267, 21.535], [9.374, 1.776, 14.973], [7.36, 9.403, 21.828], [10.562, 8.689, 15.243], [2.112, 6.738, 22.922], [5.759, 2.819, 19.228], [6.107, 6.333, 17.339], [7.442, 0.158, 17.773], [9.109, 0.016, 21.539], [2.124, 9.922, 14.285], [5.611, 1.488, 22.922], [7.367, 6.729, 19.557], [9.11, 1.489, 22.923], [5.61, 6.738, 22.924], [7.359, 5.592, 23.348], [10.61, 1.184, 19.694], [10.443, -0.012, 14.287], [5.242, 1.161, 18.152], [0.361, 0.341, 23.349], [2.111, 1.49, 22.922], [8.98, 5.779, 14.872], [7.279, 9.266, 19.592], [3.755, 10.234, 18.062], [7.359, 4.154, 21.823], [5.724, 9.056, 17.532], [0.361, 4.154, 21.823], [3.272, 2.086, 14.953], [7.4, 3.993, 19.572], [1.213, 6.396, 16.028], [8.989, 8.018, 19.248], [2.113, 5.268, 21.532], [9.653, 7.095, 16.003], [3.856, 8.032, 23.294], [9.109, 2.742, 21.34], [5.064, 2.06, 16.038], [7.796, 5.371, 18.143], [1.113, 0.763, 16.054], [5.884, 3.153, 14.681], [2.309, 4.529, 17.619], [5.261, 3.681, 17.387], [7.628, 7.845, 16.122], [7.74, 5.454, 13.515], [2.109, 8.251, 15.685], [2.277, 7.927, 19.348], [0.651, 3.847, 15.508], [4.574, 4.393, 13.828], [5.928, 7.89, 16.166], [9.231, 1.215, 17.466], [10.265, 3.318, 11.575], [9.984, 2.767, 16.336], [7.567, 2.281, 14.301], [8.854, 9.854, 13.151], [9.431, 6.545, 17.955], [6.801, 0.991, 16.017]]}, "run_times": ["melt and quench of 2 cells with the learned potential PET-MAD, 64 runs (163 atoms): 3,228 to 6,364 s each on 4 vCPUs (AMD EPYC, Intel Xeon).", "r²SCAN relaxation, 128 runs (163 atoms): 107 to 753 s each on 16 vCPUs (AMD EPYC, Intel Xeon).", "HSE06 single point, 4 runs (163 atoms): 547 to 902 s each on 16 vCPUs (AMD EPYC, Intel Xeon)."]}